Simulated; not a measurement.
{"formula": "Y2MgZn3", "space_group": "P-3m1", "property": "electric field gradients and quadrupole couplings", "method": {"name": "r²SCAN", "program": "dft", "known_error": "In our tests on 74 crystals, 83 quadrupole couplings of various elements lay typically 10% from the measured ones, and within 25% four times in five, though small ones can be far off."}, "notes": ["The gradients are for atoms at rest. Vzz is the tensor's principal value of largest size. A coupling is the size of eQVzz/h, for the isotope's tabulated quadrupole moment Q (Stone, IAEA, INDC(NDS)-0833, 2021). A site's number counts its element's sites in the structure's order."], "caution": "Some of these results are doubtful; see the notes after them.", "values": {"sites": {"Y1": {"Vzz_1e21_V_per_m2": -2.56, "asymmetry": 0.0}, "Y2": {"Vzz_1e21_V_per_m2": -1.39, "asymmetry": 0.0}, "Y3": {"Vzz_1e21_V_per_m2": 0.58, "asymmetry": 0.0}, "Mg": {"Vzz_1e21_V_per_m2": 0.3, "asymmetry": 0.0, "isotope": "25Mg", "quadrupole_coupling_size_MHz": 1.47, "highest_NQR_line_MHz": 0.44}, "Zn1": {"Vzz_1e21_V_per_m2": -1.9, "asymmetry": 0.0, "Vzz_axis": "along c (towards a neighbouring Y)", "isotope": "67Zn", "quadrupole_coupling_size_MHz": 5.59, "highest_NQR_line_MHz": 1.68}, "Zn2": {"Vzz_1e21_V_per_m2": 0.6, "asymmetry": 0.0, "Vzz_axis": "along c (along its bonds to Mg and Y)", "isotope": "67Zn", "quadrupole_coupling_size_MHz": 1.76, "highest_NQR_line_MHz": 0.529}, "Zn3": {"Vzz_1e21_V_per_m2": 0.99, "asymmetry": 0.0, "Vzz_axis": "along c (along its bonds to Mg and Y)", "isotope": "67Zn", "quadrupole_coupling_size_MHz": 2.93, "highest_NQR_line_MHz": 0.878}}}, "structure": {"cell": {"a": 4.876, "c": 12.088}, "sites": [["Y", "1a", 0, 0, 0], ["Y", "1b", 0, 0, 0.5], ["Y", "2d", "1/3", "2/3", 0.179], ["Mg", "2d", "1/3", "2/3", 0.6632], ["Zn", "2c", 0, 0, 0.2548], ["Zn", "2d", "1/3", "2/3", 0.4211], ["Zn", "2d", "1/3", "2/3", 0.9139]], "relaxed_in": "r²SCAN", "starting_structure": "a calculated one from the Alexandria database"}, "ground_state": {"method": "r²SCAN", "program": "dft", "energy_above_hull_meV_per_atom": 33, "magnetic_order": "none"}, "notes_on_the_results": {"notes": ["At Zn2, a coarser mesh of k-points changes the gradient by 15%.", "At Y1, Y2, Y3 and Mg, a coarser mesh of k-points may change the gradient by up to a quarter, or by 0.04 × 10²¹ V/m² where it is small."]}, "run_times": {"this_property": ["r²SCAN single point with electric field gradients (12 atoms, 882 k-points): 14 s on 16 vCPUs (AMD EPYC).", "r²SCAN single point with electric field gradients (12 atoms, 400 k-points): 19 s on 4 vCPUs (AMD EPYC).", "Together these used 5.0 vCPU-minutes."]}}